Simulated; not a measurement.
{"formula": "PbEr2Se4", "space_group": "Pnma", "property": "Bader charges", "method": {"name": "r²SCAN+rVV10, with Bader's analysis of the density", "program": "our DFT code", "known_error": "In our tests on ten compounds of lanthanides with 4f in the core, our DFT code's charge on the lanthanide was 0.03 to 0.08 e higher than VASP's, and no other element's differed by more."}, "notes": ["A Bader charge is not an oxidation state: in a salt it's usually smaller, and in an alloy it also counts how the atoms share the space.", "Our own script averages the atoms' charges, and gives any maximum of the density on a bond between two like atoms of a non-metal or metalloid to those atoms.", "The values leave out spin–orbit coupling.", "The remaining notes are on the crystal's structure and ground state.", "Er is calculated as trivalent, with its 4f electrons held in the core, so their moment and levels are left out. Its PAW file is pslibrary's, regenerated with an added f projector that was set by agreement with VASP.", "The gap in r²SCAN+rVV10 is usually too narrow, but the 4f levels that are left out, above all Pr's and Tb's, can really lie inside a wide gap, and make the real one narrower still.", "With spin–orbit coupling a gap in r²SCAN+rVV10 is usually too narrow, so it needn't be nearer the real one than the gap without.", "The ground state's values with spin–orbit coupling are our DFT code's without it, plus the changes that VASP finds in r²SCAN, since our DFT code can't add it with our PAW files that hold 4f electrons in the core."], "caution": "The crystal's structure or ground state is in some doubt; see the notes after the results.", "structure": {"cell": {"a": 12.437, "b": 4.065, "c": 14.839}, "sites": [["Pb", "4c", 0.2216, 0.25, 0.1682], ["Er", "4c", 0.0588, 0.25, 0.3921], ["Er", "4c", 0.0826, 0.25, 0.9019], ["Se", "4c", 0.0917, 0.25, 0.5775], ["Se", "4c", 0.2936, 0.25, 0.8306], ["Se", "4c", 0.3707, 0.25, 0.5285], ["Se", "4c", 0.4812, 0.25, 0.2867]], "relaxed_in": "r²SCAN+rVV10", "starting_structure": "a calculated one from the Materials Project"}, "values": {"mean_charges_e": {"Pb": 1.06, "Er": 1.9, "Se": -1.21}, "mean_basin_volumes_Å3": {"Pb": 25.1, "Er": 15.6, "Se": 32.8}}, "ground_state": {"method": "r²SCAN+rVV10", "program": "our DFT code", "energy_above_hull_meV_per_atom": 8, "magnetic_order_without_4f_moments": "none"}, "notes_on_the_results": {"notes": ["The remaining notes are on the crystal's structure and ground state.", "Learned potentials relaxed some other structures of this formula and put them higher, and DFT didn't calculate them, so one may still be lower.", "The ground state's band edges weren't searched for again with spin–orbit coupling, so its gap with that may be too wide."]}, "run_times": {"this_property": ["Our DFT code, r²SCAN+rVV10 single point with Bader charges (28 atoms, 81 k-points): 49 s on 16 vCPUs (AMD EPYC)."]}}